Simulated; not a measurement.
{"formula": "Pt2NiAl", "space_group": "Fm-3m", "property": "optical response and colour of a metal", "method": {"name": "r²SCAN", "program": "dft", "known_error": "In our tests on 21 metals, its reflectance near 633 nm missed the measured one by 4 percentage points in the median, but by 19 to 28 in copper, TiN and AuAl₂, and in an earlier test by 38 in VN."}, "notes": ["The spectrum is that of independent particles, without local fields or spin–orbit coupling. The free electrons' damping isn't calculated, but taken as 0.1 eV. The transitions between bands are smeared by 0.1 eV, and their lifetimes, which would smooth peaks and dips, are left out.", "A reflectance is a flat surface's at normal incidence, and the colour is that of its mirror reflection in daylight. They and ε are means over polarisations. The film is free-standing and has that mean ε, and the sunlight is AM1.5G. The sphere is far smaller than the wavelength, and a value for a range is a mean over photon energy. The dip is the lowest clear local minimum from 390 to 750 nm, and its place is only rough.", "These are the figures of the magnetic order that is given, and can change much with that order. The plasma energy and colour can be far off if the moments are false.", "The lowest plasmon is taken as the first energy at which ε₁ rises through zero with an ε₂ under 2, or under 5 if that zero is sharp. The strongest peak of energy loss can lie far higher. Over 8 eV ε₁ often grazes zero, so the plasmon can be many eV wide, and another zero could have counted. Its energy hasn't been tested against measurement.", "The remaining notes are on the crystal's structure and ground state.", "r²SCAN can give a metal moments that are too large, or that the real one lacks, and can choose the wrong order."], "values": {"unscreened_plasma_energy_of_free_electrons_eV": 4.65, "lowest_plasmon_eV": 18.04, "interband_onset_eV": null, "reflectance_percent": {"450 nm": 49, "550 nm": 42, "633 nm": 42, "650 nm": 43}, "permittivity_at_633_nm": {"ε1": 1.6, "ε2": 11}, "dip_in_reflectance": {"wavelength_nm": 590, "reflectance_percent": 40}, "interband_ε2": {"0.5 eV": 64, "0.75 eV": 48, "1 eV": 33, "1.25 eV": 21, "1.5 eV": 16, "2 eV": 11, "3 eV": 16, "5 eV": 6.0}, "colour_CIELAB": {"L*": 71, "a*": 0, "b*": -8, "C*": 8}, "sunlight_absorbed_by_an_opaque_piece_percent": 43, "daylight_through_a_10_nm_film_percent": 32, "absorption_of_a_small_sphere_in_water_um2_per_um3": {"400 to 700 nm": 15, "700 to 1350 nm": 7.2}, "mean_interband_ε2_from_800_to_2500_nm": 35}, "structure": {"cell": {"a": 6.012}, "sites": [["Pt", "8c", 0.25, 0.25, 0.25], ["Ni", "4a", 0, 0, 0], ["Al", "4b", 0.5, 0.5, 0.5]], "relaxed_in": "r²SCAN", "starting_structure": "a calculated one from the Alexandria database"}, "ground_state": {"method": "r²SCAN", "program": "dft", "energy_above_hull_meV_per_atom": 84, "magnetic_order": "ferromagnetic"}, "notes_on_the_results": {"notes": ["The mean ε₁ first rises through zero at 1.88 eV, but with an ε₂ of 12 that is too damped to count as a plasmon. The lowest zero that is sharp, or has little loss, is the plasmon at 18.04 eV.", "Up to 8 eV, the mean ε₂ of the transitions between bands has local peaks of 18 at 2.8 eV and 8.1 at 5.6 eV. It is already over 1 at 0.3 eV, the lowest energy that is looked at, so no onset is given. A clear window, in which it stays under 1 just above the plasmon, is looked for only where the plasmon lies under 5 eV.", "Between 0.5 and 5 eV, a small sphere of it in water absorbs with its most prominent peak at 4.68 eV, where its cross-section for each volume is 61 μm² per μm³ and ε is −0.14 + 6.4i. The sphere's plasmon needs ε₁ near −3.5 and a small ε₂.", "The remaining notes are on the crystal's structure and ground state.", "The crystal lies 84 meV per atom above another structure of this formula, one from Alexandria in space group P4/mmm."]}, "run_times": {"this_property": ["r²SCAN single point with independent-particle optics (4 atoms, 16×16×16 k-mesh, 64 bands, k·p interpolation between the k-points, spin-polarised): 86 s on 4 vCPUs (Intel Xeon)."]}}